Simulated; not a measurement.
{"material": "amorphous W₄₀Ni₂₅P₂₅B₁₀", "nominal_atomic_percent": {"B": 10.0, "Ni": 25.0, "P": 25.0, "W": 40.0}, "how_its_cells_were_made": "The learned potential PET-MAD-S 1.6 cooled 6 melts of about 100 atoms (starting temperature 4100 to 4500 K) at 110 to 120 K/ps, with its pressure corrected to DFT's, to 45% of their starting temperature, and then to 300 K in a few ps. VASP, in r²SCAN at one k-point, without spin, then relaxed each glass's atoms and volume at 0 K. So fast a quench leaves more disorder than a real glass has, and the composition may really crystallise or unmix.", "cell": "Number 5 of 6. One cell's values scatter about the glass's.", "atoms_in_the_cell": {"B": 10, "Ni": 24, "P": 24, "W": 39}, "structure": {"method": "A learned potential's quench, relaxed in r²SCAN by VASP.", "cubic_cell_side_angstrom": 10.808, "positions_angstrom": {"B": [[0.77, 1.54, 2.66], [5.16, 10.6, 6.98], [8.3, 2.99, 5.5], [3.99, 7.6, 2.77], [7.95, 2.93, 1.23], [10.14, 4.3, 10.14], [8.91, 3.93, 2.31], [5.09, 3.77, 6.94], [2.69, 2.48, 9.55], [9.08, 10.05, 2.52]], "Ni": [[1.69, 9.3, 9.07], [10.37, 8.95, 6.24], [10.78, 8.28, 2.12], [10.1, 2.03, 6.43], [4.97, 6.88, 9.11], [0.99, 0.31, 6.1], [1.56, 5.7, 6.01], [4.29, 3.2, 10.38], [7.79, 2.59, 7.49], [8.34, 9.25, 7.97], [7.42, 9.02, 2.02], [9.18, 8.45, 3.96], [8.3, 7.12, 6.1], [8.47, 3.13, 9.9], [10.76, 10.8, 1.61], [2.46, 8.54, 1.46], [8.39, 1.29, 2.43], [3.6, 10.52, 8.3], [7.05, 0.25, 6.82], [7.51, 0.74, 9.24], [4.64, 4.07, 3.42], [1.15, 6.82, 0.36], [5.94, 2.43, 1.5], [2.42, 1.75, 7.65]], "P": [[1.07, 3.5, 7.02], [10.4, 6.88, 6.91], [0.21, 5.23, 4.25], [6.4, 2.47, 10.08], [6.76, 10.15, 0.26], [6.24, 1.04, 3.26], [7.05, 8.1, 4.39], [3.77, 8.69, 9.53], [8.76, 7.22, 2.01], [3.67, 10.43, 1.59], [6.66, 7.03, 7.69], [9.44, 1.18, 10.23], [0.62, 8.65, 4.31], [3.23, 5.37, 4.55], [0.66, 9.1, 0.18], [9.14, 0.05, 6.41], [2.04, 9.41, 6.82], [1.61, 1.78, 4.57], [9.93, 6.27, 10.45], [5.98, 5.49, 4.35], [2.79, 6.01, 9.92], [5.77, 5.91, 0.14], [1.89, 0.57, 9.51], [3.8, 3.35, 1.6]], "W": [[9.1, 9.77, 0.01], [5.0, 9.44, 3.55], [3.6, 5.87, 1.36], [7.2, 3.4, 3.5], [7.61, 10.46, 4.42], [5.98, 9.51, 8.81], [4.86, 0.61, 10.48], [1.82, 6.75, 3.17], [3.32, 3.2, 5.65], [6.12, 4.5, 8.84], [10.43, 10.77, 8.4], [0.42, 2.5, 9.21], [10.31, 2.68, 1.08], [3.21, 4.27, 8.23], [5.94, 2.22, 5.5], [7.51, 7.69, 10.14], [8.03, 5.15, 0.65], [10.32, 8.06, 9.03], [6.23, 6.74, 2.41], [10.19, 0.27, 4.14], [4.5, 5.96, 6.55], [0.63, 5.38, 8.57], [7.08, 4.73, 6.31], [1.98, 10.39, 3.34], [1.84, 3.71, 2.99], [1.69, 4.12, 0.1], [9.79, 4.61, 6.21], [10.02, 2.92, 3.9], [10.56, 5.34, 1.88], [5.54, 8.66, 6.15], [3.55, 0.16, 5.62], [4.99, 8.53, 0.76], [2.23, 1.57, 0.86], [5.1, 1.78, 8.01], [8.54, 5.6, 3.84], [3.08, 8.07, 5.08], [2.55, 7.21, 7.92], [8.57, 5.54, 8.5], [3.98, 1.5, 3.36]]}}, "density": {"method": "The volume that VASP's r²SCAN gave after the learned potential's quench.", "known_error": "Against 31 measured amorphous metals it was 3% high on average, and its root-mean-square error in a change was 9%.", "g_per_cm3": 12.4}, "resistivity": {"method": "Calculated by the Kubo–Greenwood formula, in r²SCAN without spin, by our plane-wave PAW DFT code, at 500 eV on a shifted 3×3×3 mesh. The formula's delta function is broadened to a half-width of 0.1 eV at 1/e of its height. The conductivity is averaged over the axes. The structure is VASP's relaxed one, with no thermal motion, so the temperature enters only by the Fermi function. Spin–orbit coupling, localisation beyond the cell, and a real sample's impurities, voids and surfaces are left out.", "known_error": "It narrowly missed our bar on 93 measured amorphous metals with under 40% of Mn, Fe and Co. It was about 10% low on average, and the root-mean-square error of the logarithm was 26% (32% among films), against 53% for one constant. By a split made afterwards, the 71 that are based on transition metals give 21% against 28%, with 83% of clearly different pairs in the right order, where our bar is 85%. All ten that measure over 300 µΩ cm came out at 0.4 to 0.7 of that. Only one of the 93 held nitrogen, and none was a boride or phosphide of an early transition metal.", "at_300_k_microohm_cm": 198.0, "at_other_broadenings_microohm_cm": {"0.05 eV": 215.0, "0.2 eV": 194.0, "0.4 eV": 180.0}, "notes_on_the_results": {"cautions": ["Among the checked alloys that were calculated at 100 to 200 µΩ cm, one constant did as well as this method (22%), so a small difference from another such alloy may not be real."]}}, "density_of_states": {"method": "Our sums over the same levels, in r²SCAN without spin, by our plane-wave PAW DFT code, each broadened by exp(−x²/s²) with s = 0.15 eV, and counting both spins.", "known_error": "It wasn't checked against measurements. A measured Sommerfeld coefficient is larger than the bare one, by the electrons' coupling to vibrations and spins.", "at_the_fermi_level_per_ev_and_atom": 0.48}, "run_times": ["r²SCAN ground state and Kubo–Greenwood sums in our DFT code (97 atoms): 198 s on 16 vCPUs (AMD EPYC)."]}